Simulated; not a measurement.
{"formula": "NaNdFeWO6", "space_group": "P2_1", "property": "band gap", "method": {"name": "HSE06, without phonons or spin–orbit coupling, but for the values that name the coupling", "program": "our DFT code", "known_error": "In our tests on 44 magnetic insulators of 3d metals, HSE06 missed the measured gap, mostly an edge of absorption, by 0.7 eV on average, and was usually too wide."}, "notes": ["Whether the gap is direct is judged in the zone of the magnetic cell, which is twice as large as the crystal's primitive cell and folds its bands.", "Real 4f levels can lie within the gap, and absorb light below it.", "That is with the moments along c, and is only an estimate, since a magnet's band edges may be other states in the two methods.", "The remaining notes are on the crystal's structure and ground state.", "Nd is calculated as trivalent, with its 4f electrons held in the core, so their moment and levels are left out. Its PAW file is pslibrary's, regenerated with an added f projector that was set by agreement with VASP.", "The ground state's band edges weren't searched for again with spin–orbit coupling, so its gap with that may be too wide. VASP's runs for spin–orbit coupling didn't start from the ground state's filling of the orbitals, and with a U they may have ended in others.", "The ground state's values with spin–orbit coupling are our DFT code's without it, plus the changes that VASP finds in r²SCAN+U, since our DFT code can't add it with our PAW files that hold 4f electrons in the core.", "r²SCAN+U can choose the wrong magnetic order, or give one to a crystal that really has none."], "caution": "The crystal's structure or ground state is in some doubt; see the notes after the results.", "values": {"band_gap_eV": 2.44, "gap_type": "indirect", "least_direct_gap_eV": 2.49, "band_gap_with_spin_orbit_eV": 2.31, "sizes_of_the_largest_moments_within_atomic_spheres_μB": {"Fe": 3.43}}, "structure": {"cell": {"a": 5.519, "b": 5.634, "c": 7.791, "beta": 89.96}, "sites": [["Na", "2a", 0.2443, 0, 0.5005], ["Nd", "2a", 0.2613, 0.0851, 0.0003], ["Fe", "2a", 0.2495, 0.5385, 0.254], ["W", "2a", 0.2453, 0.5333, 0.7325], ["O", "2a", 0.0355, 0.215, 0.2804], ["O", "2a", 0.0741, 0.2455, 0.7169], ["O", "2a", 0.1616, 0.5104, 0.9974], ["O", "2a", 0.3342, 0.56, 0.5079], ["O", "2a", 0.4448, 0.8009, 0.8063], ["O", "2a", 0.4781, 0.8355, 0.1939]], "relaxed_in": "r²SCAN+U (U = 2.5 eV on Fe and 3 eV on W)", "starting_structure": "a calculated one from the Materials Project"}, "ground_state": {"method": "r²SCAN+U", "program": "our DFT code", "energy_above_hull_meV_per_atom": 0, "band_gap_eV": 2.03, "band_gap_with_spin_orbit_eV": 1.9, "magnetic_order_without_4f_moments": "antiferromagnetic"}, "notes_on_the_results": {"notes": ["The gap with spin–orbit coupling is HSE06's, less the 0.13 eV that the coupling takes from the gap in VASP's r²SCAN+U on this structure.", "The remaining notes are on the crystal's structure and ground state.", "The lowest calculated mixture of competing phases rests on the fitted energy of Fe, with which that metal's compounds are usually off by 0.1 eV for each of its atoms, and seldom by over 0.3. Alloys and other metal-rich compounds of Fe are left out in r²SCAN+U, and one of them might lower the mixture."]}, "run_times": {"this_property": ["Our DFT code, HSE06 single point with band energies, 2 runs (40 atoms, 18 k-points, bands at 7 k-points, spin-polarised): 19 min each on 32 vCPUs (AMD EPYC).", "Our DFT code, PBEsol+U single point, 2 runs (40 atoms, 9 k-points, spin-polarised): 24 s to 2.8 min each on 4 vCPUs.", "Our DFT code, PBEsol+U search for the lowest filling of the orbitals (40 atoms, 9 k-points, spin-polarised, light settings): 3.9 min on 4 vCPUs (Intel Xeon 6975P-C).", "Together these used 20 vCPU-hours."]}}